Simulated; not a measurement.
{"formula": "Hf3SnO8", "space_group": "P2", "property": "surface energy and band edges", "of": {"face": "(1 1 1)", "terminations": ["O, with O at 0.36 Å and O at 0.52 Å beneath it as cut", "O, with O at 0.31 Å and O at 0.49 Å beneath it as cut"]}, "method": {"name": "r²SCAN on a slab", "program": "dft"}, "notes": ["The cut breaks 8.3 Hf–O (2.02 to 2.18 Å) and 4.1 Sn–O (2.03 to 2.13 Å) bonds per nm², for the two new faces together.", "The slab's two sides differ, so its energy and stress are their means, and any pair of numbers is in the order of the terminations.", "The slab is bare and stoichiometric. A learned potential (PET-OMat) chose its cut.", "The values leave out spin–orbit coupling.", "The remaining notes are on the crystal's structure and ground state.", "The gap in r²SCAN is typically 20 to 30% too narrow, by our tests."], "caution": "Some of these results are doubtful; see the notes after them.", "values": {"mean_surface_energy_J_per_m2": null, "ionisation_energy_eV": null, "electron_affinity_eV": null}, "structure": {"cell": {"a": 4.882, "b": 5.728, "c": 5.217, "beta": 90.51}, "sites": [["Hf", "1a", 0, 0, 0], ["Hf", "1b", 0, 0.6424, 0.5], ["Hf", "1c", 0.5, 0.4998, 0], ["Sn", "1d", 0.5, 0.1474, 0.5], ["O", "2e", 0.2208, 0.7115, 0.83], ["O", "2e", 0.231, 0.9239, 0.329], ["O", "2e", 0.2729, 0.4225, 0.3251], ["O", "2e", 0.2752, 0.2105, 0.8249]], "relaxed_in": "r²SCAN", "starting_structure": "a calculated one from the Materials Project", "slab": {"atoms": 72, "thickness_A": 18.1, "surface_cell": {"a": 7.18, "b": 7.53, "gamma": 63.5}}}, "ground_state": {"method": "r²SCAN", "program": "dft", "energy_above_hull_meV_per_atom": 34, "magnetic_order": "none"}, "notes_on_the_results": {"notes": ["As cut, the slab has an electric field inside, from a polar cut or from charge that passes between its sides, and it wasn't relaxed. Another termination of this face needn't have one. Such a field tilts a slab's levels, and makes its energy depend on its thickness. So its figures are unreliable, and none is given as a value."], "on_the_method": {"known_error": "None applies, since it gives no value."}}, "run_times": {"this_property": ["The learned potential PET-OMat, first guess at the structure, which DFT may not use (12 atoms): 9 s on 4 vCPUs (AMD EPYC).", "The learned potential PET-OMat, screening and relaxations of candidate slabs, 5 runs (at most 128 atoms): from 1.7 min (1 face) to 7.6 min (13 faces) on 16 vCPUs (AMD EPYC), summing to 17 min.", "r²SCAN single point, 6 runs: from 19 s (24 atoms, 20 k-points, cell with vacuum) to 6.8 min (60 atoms, 88 k-points, cell with vacuum) on 16 vCPUs, summing to 14 min.", "r²SCAN single point, 8 runs: from 10 s (12 atoms, 100 k-points) to 5.6 min (60 atoms, 12 k-points, cell with vacuum) on 4 vCPUs, summing to 13 min.", "r²SCAN single point, 6 runs: from 24 s (36 atoms, 20 k-points, cell with vacuum) to 2.3 min (60 atoms, 84 k-points, cell with vacuum) on 16 vCPUs (AMD EPYC), summing to 5.2 min.", "r²SCAN single point (24 atoms, 9 k-points, cell with vacuum): 27 s on 4 vCPUs (AMD EPYC).", "r²SCAN relaxation in a fixed cell (24 atoms, 12 k-points, cell with vacuum, 5 steps): 30 s on 16 vCPUs (AMD EPYC).", "r²SCAN relaxation in a fixed cell (36 atoms, 12 k-points, cell with vacuum, 7 steps): 31 s on 16 vCPUs (AMD EPYC).", "r²SCAN single point with band energies (36 atoms, 20 k-points, bands at 38 k-points, cell with vacuum): 1.9 min on 16 vCPUs (AMD EPYC).", "r²SCAN single point with band energies (12 atoms, 36 k-points, bands at 1 k-point): 8 s on 4 vCPUs (AMD EPYC).", "HSE06 single point with band energies (12 atoms, 36 k-points, bands at 2 k-points): 15 s on 16 vCPUs (AMD EPYC).", "HSE06 single point (24 atoms, 9 k-points, cell with vacuum): 36 s on 16 vCPUs (AMD EPYC).", "r²SCAN single point with band energies (12 atoms, 54 k-points, bands at 1 k-point): 14 s on 4 vCPUs (Intel Xeon Platinum 8175M).", "Together these used 12 vCPU-hours.", "These runs were for 7 cuts of its faces together."]}}